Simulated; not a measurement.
{"formula": "ZrSi2O6", "space_group": "C2/c", "property": "band gap under pressure", "method": {"name": "r²SCAN, from cells of slightly less and more volume with the shape and atoms relaxed, at 0 K", "program": "dft", "known_error": "In our tests of r²SCAN on nine mostly stiff crystals without moments, the gap's dE/d ln V was on average 1.0 eV from the measured one and its dE/dP 7 meV per GPa, though a soft crystal's error per GPa can be many times that."}, "notes": ["The remaining notes are on the crystal's structure and ground state.", "The gap in r²SCAN is typically 20 to 30% too narrow, by our tests."], "caution": "Some of these results are doubtful; see the notes after them.", "structure": {"cell": {"a": 9.901, "b": 9.202, "c": 5.373, "beta": 109.2}, "sites": [["Zr", "4e", 0, 0.1175, 0.25], ["Si", "8f", 0.2011, 0.4208, 0.2432], ["O", "8f", 0.1228, 0.0643, 0.6418], ["O", "8f", 0.1447, 0.2553, 0.2124], ["O", "8f", 0.1442, 0.4998, 0.9595]], "relaxed_in": "r²SCAN", "starting_structure": "a calculated one from the Alexandria database"}, "values": {"gap_slope_with_pressure_meV_per_GPa": null, "gap_slope_with_log_volume_eV": null, "least_direct_gap_slope_with_log_volume_eV": -2.85, "hydrostatic_bulk_modulus_GPa": 99.3}, "ground_state": {"method": "r²SCAN", "program": "dft", "energy_above_hull_meV_per_atom": 58, "band_gap_eV": 5.59, "magnetic_order": "none"}, "notes_on_the_results": {"notes": ["With 2% less and more volume (steps of 0.02 in ln V), and the shape and atoms relaxed, the pressure changes by +2.04 and −1.94 GPa, which is a bulk modulus of 99.3 GPa. Each 1% of volume changes a by 0.37%, b by 0.26% and c by 0.34%, and the angles too.", "The r²SCAN gap changes by +27 meV when squeezed and by −47 meV when stretched. Those make no single slope, as the top of the valence bands moves to another k-point when stretched. The squeezed side alone gives a dE/d ln V of −1.37 eV and the stretched side −2.33, and neither counts as a result.", "The least direct gap changes by +55 meV when squeezed and by −59 meV when stretched, so its dE/d ln V is −2.85 eV and its dE/dP is 28.7 meV per GPa."]}, "run_times": {"this_property": ["r²SCAN relaxation in a fixed cell, 9 runs (18 atoms, 168 k-points): from 10 s (2 steps) to 19 s (5 steps) on 16 vCPUs (AMD EPYC), summing to 2.3 min.", "r²SCAN single point with band energies, 3 runs (18 atoms, bands at 61 k-points): from 5 s (40 k-points) to 8 s (45 k-points) on 16 vCPUs (AMD EPYC), summing to 19 s.", "Together these used 42 vCPU-minutes."]}}